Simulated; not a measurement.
{"formula": "CaSnO3", "space_group": "Pnma", "property": "electric field gradients and quadrupole couplings", "method": {"name": "r²SCAN", "program": "dft", "known_error": "In our tests on 74 crystals, 83 quadrupole couplings of various elements lay typically 10% from the measured ones, and within 25% four times in five, though small ones can be far off."}, "notes": ["The gradients are for atoms at rest. Vzz is the tensor's principal value of largest size. A coupling is the size of eQVzz/h, for the isotope's tabulated quadrupole moment Q (Stone, IAEA, INDC(NDS)-0833, 2021). A site's number counts its element's sites in the structure's order.", "Spin–orbit coupling is left out, which can move the gradients at and beside Sn. In our tests it moved some heavy elements' by next to nothing, and Bi's in Bi₂Se₃ by over half.", "The remaining notes are on the crystal's structure and ground state.", "The gap in r²SCAN is typically 20 to 30% too narrow, by our tests."], "caution": "Some of these results are doubtful; see the notes after them.", "structure": {"cell": {"a": 5.684, "b": 7.894, "c": 5.513}, "sites": [["Ca", "4c", 0.0533, 0.25, 0.4859], ["Sn", "4a", 0, 0, 0], ["O", "4c", 0.4615, 0.25, 0.6034], ["O", "8d", 0.2012, 0.5542, 0.6978]], "relaxed_in": "r²SCAN", "starting_structure": "a measured one from the Crystallography Open Database"}, "values": {"sites": {"Ca": {"Vzz_1e21_V_per_m2": -2.7, "asymmetry": 0.17, "isotope": "43Ca", "quadrupole_coupling_size_MHz": 2.66, "highest_NQR_line_MHz": 0.569}, "Sn": {"Vzz_1e21_V_per_m2": -1.63, "asymmetry": 0.95}, "O1": {"Vzz_1e21_V_per_m2": 8.85, "asymmetry": 0.22, "Vzz_axis": "along b", "isotope": "17O", "quadrupole_coupling_size_MHz": 5.48, "highest_NQR_line_MHz": 1.63}, "O2": {"Vzz_1e21_V_per_m2": 8.87, "asymmetry": 0.04, "Vzz_axis": "at 16° to its shortest bond (to Sn)", "isotope": "17O", "quadrupole_coupling_size_MHz": 5.49, "highest_NQR_line_MHz": 1.65}}}, "ground_state": {"method": "r²SCAN", "program": "dft", "energy_above_hull_meV_per_atom": 0, "magnetic_order": "none"}, "notes_on_the_results": {"notes": ["By Löwdin's projections, O1's p orbital along the axis of Vzz holds 1.55 electrons, and the two across it 1.78 each on average; O2's p orbital along the axis of Vzz holds 1.55 electrons, and the two across it 1.78 each on average. These counts move charge from anions to cations, so they compare only between sites with like neighbours, and to about 0.03 electron. They can explain a change of tens of percent in a gradient, but no smaller one.", "Where the asymmetry is near 1, Vzz's sign and axis say little."]}, "run_times": {"this_property": ["r²SCAN single point with electric field gradients (20 atoms, 150 k-points): 12 s on 4 vCPUs (AMD EPYC).", "r²SCAN single point (20 atoms, 150 k-points): 15 s on 4 vCPUs (AMD EPYC).", "Together these used 1.8 vCPU-minutes."]}}